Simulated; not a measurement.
{"material": "In(101) on TiO₂(101) (rutile structure)", "family": "metal films on oxides and halides", "design": {"metal": "In(101)", "substrate": "TiO2(101)"}, "interface": "In(101) on TiO₂(101) (rutile structure)", "metal_structure": "body-centred tetragonal", "model": "A clean film on a clean face, at 0 K. It is strained to a common cell with at least six of its atoms to a layer, and never to a smaller one or a multiple of that, even where the two lattices match, so it usually meets the face at many different sites. The work of adhesion is the work to part them, or twice the metal's surface energy if that is less. The contact angle follows from it by the Young–Dupré equation.", "method": "r²SCAN+rVV10 with PAW at 450 eV, in the DFT code. The learned potential PET-MAD searched for the face's reconstruction and the film's placing, and DFT relaxed the lowest that it found, with the ceramic's lower half held and the film's outer layers rigid. There is no dipole correction. Each material's crystal and surface energy, and an insulator's band edges, were calculated once beforehand, and aren't among this design's timed runs.", "check_against_measurements": {"summary": "The work of adhesion was compared with published wetting, mostly read at second hand (Harding 1970, Ogino 1973, Li 1992, Gladkikh 2015, and others). Nearly all is of liquid drops, whose works were divided by 0.78, the median ratio of the liquids' measured tensions to the calculated surface energies. On 46 pairs, changes were 0.73 J/m² off, against 0.84 for predicting none, but changes of substrate alone were no better than predicting none, and Fe, Co and Ni on silica came out about 1 J/m² too low. So the least change is supported only for a change of metal. A single contact angle, fitted to all pairs, does better, at 0.60. Pairs that reacted in the laboratory were left out, though some are allowed here, such as Ti on MgO. The angle was not scored, and the height and the barrier are unchecked. Three pairs that were found later, on Y₂O₃ and BaTiO₃, were missed by 0.4 to 0.6 J/m², and leave those figures nearly as they are. Only 16 of the listed crystals were compared, so the rest are unchecked, as are films of Sb, Bi and compounds.", "properties": {"work of adhesion": {"bar": "missed, with an error in a change of 0.73 J/m² where at most 0.45 was allowed, and 73% of signs right where 80% were needed", "least_change_taken_as_resolved": "0.8 J/m²"}}, "failed": {"a work of adhesion's change between two substrates": "an error in a change of 0.68 J/m², against a bar of 0.45 and 0.60 for predicting no change"}}, "warnings": ["A barrier below about 1 eV may be no barrier at all, since r²SCAN's Fermi level stops near its own conduction edge, which lies up to 0.8 eV below HSE06's.", "There is no Hubbard U, and no spin unless the metal is a magnet, so electrons that pass to the oxide's cations are poorly described."], "work_of_adhesion_J_per_m2": 0.63, "work_to_part_J_per_m2": 0.63, "work_to_part_before_sides_relax_J_per_m2": 0.9, "work_to_part_by_PET_MAD_J_per_m2": 0.4, "contact_angle_degrees": 77, "metal_surface_energy_J_per_m2": 0.52, "ceramic_surface_energy_mean_of_both_faces_J_per_m2": 1.44, "first_layer_above_highest_ceramic_atom_angstrom": 2.26, "first_layer_to_nearest_ceramic_atom": {"In–O": {"least_angstrom": 2.27, "mean_angstrom": 2.62}, "In–Ti": {"least_angstrom": 3.4, "mean_angstrom": 3.56}}, "area_angstrom2": 75.0, "film_principal_strains": [0.032, -0.0442], "angle_as_laid_between_film_shortest_in_plane_bond_and_face_shortest_repeat_degrees": 57.8, "k_mesh": [5, 2, 1], "electron_barrier_with_HSE06_edges_eV": 0.33, "ceramic_HSE06_gap_on_its_mesh_eV": 3.39, "barrier_range_over_the_middle_atoms_eV": 0.67, "barrier_definition": "The bulk's HSE06 conduction edge, lined up on the electrostatic potential at the slab's middle atoms, less the slab's r²SCAN+rVV10 Fermi level. The range is the span of those atoms' line-ups. That span is between single sites of a thin, relaxed slab, and isn't the mean's error. In 101 test designs the innermost atoms alone moved the mean by at most about 0.25 eV.", "bulk_HSE06_and_r2SCAN_edges_seconds_on_16_CPUs": 7, "structure_relaxed_by_PET_MAD": {"cell_angstrom": [[-5.452, 0.0, 0.0], [0.0, -13.75, 0.0], [0.0, 0.0, 30.581]], "elements": ["O", "O", "O", "O", "O", "O", "Ti", "Ti", "Ti", "Ti", "Ti", "Ti", "O", "O", "O", "O", "O", "O", "O", "O", "O", "O", "O", "O", "Ti", "Ti", "Ti", "Ti", "Ti", "Ti", "O", "O", "O", "O", "O", "O", "O", "O", "O", "O", "O", "O", "Ti", "Ti", "Ti", "Ti", "Ti", "Ti", "O", "O", "O", "O", "O", "O", "O", "O", "O", "O", "O", "O", "Ti", "Ti", "Ti", "Ti", "Ti", "Ti", "O", "O", "O", "O", "O", "O", "In", "In", "In", "In", "In", "In", "In", "In", "In", "In", "In", "In", "In", "In", "In", "In", "In", "In", "In", "In", "In", "In", "In", "In", "In", "In", "In", "In", "In", "In", "In", "In"], "positions_angstrom": [[-4.374, -5.907, 5.5], [-4.374, -1.323, 5.5], [-4.374, -10.49, 5.5], [-1.648, -5.552, 5.5], [-1.648, -0.968, 5.5], [-1.648, -10.135, 5.5], [-3.099, -9.409, 6.308], [-3.099, -4.825, 6.308], [-3.099, -0.242, 6.308], [-0.374, -6.633, 6.308], [-0.374, -2.05, 6.308], [-0.374, -11.216, 6.308], [-2.025, -7.781, 6.947], [-2.025, -3.198, 6.947], [-2.025, -12.364, 6.947], [-4.751, -8.261, 6.947], [-4.751, -3.677, 6.947], [-4.751, -12.844, 6.947], [-0.508, -5.957, 7.987], [-0.508, -1.374, 7.987], [-0.508, -10.54, 7.987], [-3.234, -5.501, 7.987], [-3.234, -0.918, 7.987], [-3.234, -10.084, 7.987], [-4.836, -9.01, 8.648], [-4.836, -4.426, 8.648], [-4.836, -13.593, 8.648], [-2.11, -7.032, 8.649], [-2.11, -2.449, 8.649], [-2.11, -11.615, 8.649], [-3.622, -7.772, 9.462], [-3.622, -3.189, 9.462], [-3.622, -12.355, 9.462], [-0.896, -8.27, 9.462], [-0.896, -3.686, 9.462], [-0.896, -12.853, 9.462], [-2.089, -5.986, 10.461], [-2.097, -1.4, 10.454], [-2.091, -10.568, 10.471], [-4.815, -5.473, 10.455], [-4.818, -0.889, 10.467], [-4.822, -10.056, 10.454], [-0.89, -9.31, 11.21], [-0.889, -4.725, 11.209], [-0.898, -0.148, 11.231], [-3.618, -6.733, 11.209], [-3.62, -2.145, 11.205], [-3.622, -11.308, 11.228], [-5.214, -7.794, 11.936], [-5.207, -3.209, 11.924], [-5.222, -12.376, 11.942], [-2.485, -8.25, 11.921], [-2.484, -3.661, 11.925], [-2.497, -12.831, 11.942], [-3.693, -5.984, 12.972], [-3.73, -1.392, 13.005], [-3.728, -10.53, 12.964], [-0.97, -5.47, 12.978], [-1.0, -0.925, 12.961], [-1.006, -10.066, 13.007], [-2.632, -8.966, 13.557], [-2.636, -4.404, 13.55], [-2.672, -13.567, 13.573], [-5.364, -7.051, 13.567], [-5.357, -2.491, 13.562], [-5.396, -11.644, 13.573], [-1.37, -7.78, 14.438], [-1.366, -3.233, 14.462], [-1.324, -12.505, 14.468], [-4.088, -8.22, 14.472], [-4.096, -3.683, 14.438], [-4.049, -12.701, 14.465], [-3.884, -11.823, 16.76], [-6.575, -13.509, 16.704], [-3.929, -15.161, 16.92], [-6.864, -16.959, 16.76], [-4.263, -18.662, 16.542], [-7.004, -20.41, 16.634], [-4.139, -22.2, 16.747], [-6.709, -10.124, 16.964], [-7.272, -12.341, 19.617], [-4.55, -14.063, 19.73], [-7.269, -15.803, 19.713], [-4.544, -17.531, 19.546], [-7.28, -19.24, 19.692], [-4.575, -20.914, 19.619], [-7.307, -22.622, 19.716], [-4.557, -10.631, 19.747], [-8.248, -10.611, 22.381], [-5.523, -12.33, 22.381], [-8.248, -14.049, 22.381], [-5.523, -15.768, 22.381], [-8.248, -17.486, 22.381], [-5.523, -19.205, 22.381], [-8.248, -20.924, 22.381], [-5.523, -22.643, 22.381], [-3.617, -12.497, 25.081], [-6.343, -14.216, 25.081], [-3.617, -15.935, 25.081], [-6.343, -17.653, 25.081], [-3.617, -19.372, 25.081], [-6.343, -21.091, 25.081], [-3.617, -22.81, 25.081], [-6.343, -10.778, 25.081]]}, "structure_relaxed_by_DFT": {"cell_angstrom": [[-5.452, 0.0, 0.0], [0.0, -13.75, 0.0], [0.0, 0.0, 30.581]], "elements": ["O", "O", "O", "O", "O", "O", "Ti", "Ti", "Ti", "Ti", "Ti", "Ti", "O", "O", "O", "O", "O", "O", "O", "O", "O", "O", "O", "O", "Ti", "Ti", "Ti", "Ti", "Ti", "Ti", "O", "O", "O", "O", "O", "O", "O", "O", "O", "O", "O", "O", "Ti", "Ti", "Ti", "Ti", "Ti", "Ti", "O", "O", "O", "O", "O", "O", "O", "O", "O", "O", "O", "O", "Ti", "Ti", "Ti", "Ti", "Ti", "Ti", "O", "O", "O", "O", "O", "O", "In", "In", "In", "In", "In", "In", "In", "In", "In", "In", "In", "In", "In", "In", "In", "In", "In", "In", "In", "In", "In", "In", "In", "In", "In", "In", "In", "In", "In", "In", "In", "In"], "positions_angstrom": [[-4.374, -5.907, 5.5], [-4.374, -1.323, 5.5], [-4.374, -10.49, 5.5], [-1.648, -5.552, 5.5], [-1.648, -0.968, 5.5], [-1.648, -10.135, 5.5], [-3.099, -9.409, 6.308], [-3.099, -4.825, 6.308], [-3.099, -0.242, 6.308], [-0.374, -6.633, 6.308], [-0.374, -2.05, 6.308], [-0.374, -11.216, 6.308], [-2.025, -7.781, 6.947], [-2.025, -3.198, 6.947], [-2.025, -12.364, 6.947], [-4.751, -8.261, 6.947], [-4.751, -3.677, 6.947], [-4.751, -12.844, 6.947], [-0.508, -5.957, 7.987], [-0.508, -1.374, 7.987], [-0.508, -10.54, 7.987], [-3.234, -5.501, 7.987], [-3.234, -0.918, 7.987], [-3.234, -10.084, 7.987], [-4.836, -9.01, 8.648], [-4.836, -4.426, 8.648], [-4.836, -13.593, 8.648], [-2.11, -7.032, 8.649], [-2.11, -2.449, 8.649], [-2.11, -11.615, 8.649], [-3.622, -7.772, 9.462], [-3.622, -3.189, 9.462], [-3.622, -12.355, 9.462], [-0.896, -8.27, 9.462], [-0.896, -3.686, 9.462], [-0.896, -12.853, 9.462], [-2.084, -5.984, 10.421], [-2.093, -1.395, 10.418], [-2.086, -10.569, 10.431], [-4.811, -5.47, 10.42], [-4.816, -0.882, 10.433], [-4.816, -10.056, 10.416], [-0.898, -9.296, 11.203], [-0.897, -4.717, 11.202], [-0.912, -0.138, 11.215], [-3.627, -6.736, 11.205], [-3.633, -2.15, 11.205], [-3.628, -11.312, 11.212], [-5.201, -7.792, 11.915], [-5.201, -3.203, 11.909], [-5.217, -12.368, 11.928], [-2.472, -8.243, 11.906], [-2.475, -3.656, 11.906], [-2.491, -12.827, 11.93], [-3.694, -5.966, 12.952], [-3.718, -1.374, 12.987], [-3.715, -10.511, 12.94], [-0.972, -5.479, 12.958], [-0.989, -0.928, 12.946], [-0.992, -10.064, 12.987], [-2.629, -8.97, 13.553], [-2.639, -4.404, 13.542], [-2.667, -13.572, 13.572], [-5.368, -7.041, 13.559], [-5.366, -2.466, 13.558], [-5.38, -11.613, 13.56], [-1.361, -7.78, 14.428], [-1.357, -3.238, 14.44], [-1.289, -12.498, 14.444], [-4.077, -8.203, 14.445], [-4.092, -3.672, 14.415], [-4.014, -12.669, 14.451], [-3.898, -11.852, 16.752], [-6.604, -13.416, 16.626], [-3.994, -15.176, 16.862], [-6.898, -16.913, 16.726], [-4.3, -18.582, 16.482], [-7.024, -20.404, 16.606], [-4.156, -22.162, 16.7], [-6.739, -10.047, 16.951], [-7.346, -12.435, 19.559], [-4.621, -14.128, 19.651], [-7.306, -15.85, 19.629], [-4.587, -17.614, 19.49], [-7.328, -19.285, 19.586], [-4.652, -20.985, 19.555], [-7.399, -22.67, 19.677], [-4.618, -10.681, 19.634], [-8.205, -10.63, 22.287], [-5.479, -12.349, 22.287], [-8.205, -14.068, 22.287], [-5.479, -15.786, 22.287], [-8.205, -17.505, 22.287], [-5.479, -19.224, 22.287], [-8.205, -20.943, 22.287], [-5.479, -22.661, 22.287], [-3.574, -12.516, 24.986], [-6.3, -14.235, 24.986], [-3.574, -15.953, 24.986], [-6.3, -17.672, 24.986], [-3.574, -19.391, 24.986], [-6.3, -21.11, 24.986], [-3.574, -22.828, 24.986], [-6.3, -10.797, 24.986]]}, "run_times": ["search of a film's placings with PET-MAD (104 atoms): 58 s on 16 vCPUs (Intel Xeon).", "r²SCAN+rVV10 relaxation of a slab, 5 runs (32 to 104 atoms): 58 to 256 s each on 16 vCPUs (AMD EPYC, Intel Xeon).", "r²SCAN+rVV10 levels of a slab (104 atoms): 48 s on 16 vCPUs (AMD EPYC)."]}